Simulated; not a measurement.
{"series": "Pt through graphene with no defect, under biaxial tension", "what_changes": "the strain", "about": "These values are gathered from the members' own records, and the series may have further members that aren't given here. A pair of members is compared in the methods that have both. The methods disagree on it if two put it in opposite orders, each by more than any stated margin, and it's otherwise too close to tell if one is within that margin. Signs are counted likewise. A percentage is null where the mean size is within the margin. Agreement between methods doesn't show that they're right.", "quantities": [{"quantity": "the barrier for one neutral atom to pass through, from where it lands on the upper face (0 where it falls into the opening; a low one can hide a deep trap, as it leaves out the energy to get away), in eV", "methods_and_checks": ["Plane-wave PAW DFT in our DFT code, on a neutral, free-standing sheet. r²SCAN+rVV10 (in TaS₂ and NbS₂, rev-vdW-DF2) relaxed the minima and paths, which the learned potential PET-MAD-S 1.6 proposed, and the other functionals are single points at its structures. The barriers are unchecked, as we found no measured one for a metal's passage through a known opening. Against related measurements, mostly on supported sheets or bulk crystals, r²SCAN+rVV10 missed two of our marks. Taking a top under the free atom's energy plus 0.3 eV as passable, it gave 4 of 5 reported outcomes (3 of them inferred with DFT's help), but not the only one that was blocked, Au at bilayer silica. For K on graphene it gave a binding 46% (0.46 eV) stronger, and a height just over 7% lower, than those on graphite, against marks of 25% and 7%. It met our marks on 6 bond lengths in graphene's holes (1.2% off on average; 4 are EXAFS fits of N-doped carbon powders) and on adatoms' sites and magnetism (5 of 6 right, but not Co's site). The search can miss a lower path or minimum. A second one, with other random starts and twice the effort, moved 5 of 58 random cases' barriers by over 0.1 eV: one down by 0.4 eV (53%), and four up by 8 to 14%. Another learned potential led DFT to a barrier over 0.1 eV lower in 2 of 27 (by 4 to 5%), and to such a deeper minimum in 1 of 28 (by 7% of its binding). Cells about twice as large moved 10 barriers by 0.05 eV on average (1.5% of their mean, but 45% of the smallest), and their binding energies by up to 7%, though the cases that depend most on the k-mesh weren't among them. In 4 cases VASP, on the same structures, differed by up to 0.02 eV in the barrier (at most 8%) and up to 0.13 eV in the binding energy (29% of that one)."], "members": [{"member": "0%", "r²SCAN+rVV10": 9.12, "HSE06+rVV10": 9.92, "rev-vdW-DF2": 8.66, "RPBE": 8.42}, {"member": "2%", "note": "In r²SCAN+rVV10 the cell's moment is 0 μB at the upper landing and 2 at the top, so the barrier assumes that the spin changes freely on the way.", "r²SCAN+rVV10": 8.76, "HSE06+rVV10": 9.35, "rev-vdW-DF2": 8.68, "RPBE": 8.73}, {"member": "4%", "r²SCAN+rVV10": 6.52, "HSE06+rVV10": 6.57, "rev-vdW-DF2": 6.81, "RPBE": 7.35}, {"member": "6%", "r²SCAN+rVV10": 4.65, "HSE06+rVV10": 4.67, "rev-vdW-DF2": 4.75, "RPBE": 5.12}], "agreement": {"margin": 0.1, "all methods": {"on_each_member's_sign": {"agree": 4, "disagree": 0}, "on_each_pair's_order": {"agree": 5, "disagree": 1}}, "HSE06+rVV10 against r²SCAN+rVV10": {"on_each_member's_sign": {"agree": 4, "disagree": 0}, "on_each_pair's_order": {"agree": 6, "disagree": 0}, "mean_difference": 0.365, "mean_absolute_difference_as_percent_of_the_mean_size": 5.0, "mean_absolute_difference_in_changes_between_members_as_percent_of_their_mean_size": 18.4}, "rev-vdW-DF2 against r²SCAN+rVV10": {"on_each_member's_sign": {"agree": 4, "disagree": 0}, "on_each_pair's_order": {"agree": 5, "disagree": 0, "too_close_to_tell": 1}, "mean_difference": -0.0375, "mean_absolute_difference_as_percent_of_the_mean_size": 3.2, "mean_absolute_difference_in_changes_between_members_as_percent_of_their_mean_size": 15.5}, "RPBE against r²SCAN+rVV10": {"on_each_member's_sign": {"agree": 4, "disagree": 0}, "on_each_pair's_order": {"agree": 5, "disagree": 1}, "mean_difference": 0.143, "mean_absolute_difference_as_percent_of_the_mean_size": 7.0, "mean_absolute_difference_in_changes_between_members_as_percent_of_their_mean_size": 32.5}}}, {"quantity": "the atom's binding energy in the deepest minimum that was found at the opening with the sheet's atoms in their places, from the free atom (positive where it binds), in eV", "methods_and_checks": ["Plane-wave PAW DFT in our DFT code, on a neutral, free-standing sheet. r²SCAN+rVV10 (in TaS₂ and NbS₂, rev-vdW-DF2) relaxed the minima and paths, which the learned potential PET-MAD-S 1.6 proposed, and the other functionals are single points at its structures. The barriers are unchecked, as we found no measured one for a metal's passage through a known opening. Against related measurements, mostly on supported sheets or bulk crystals, r²SCAN+rVV10 missed two of our marks. Taking a top under the free atom's energy plus 0.3 eV as passable, it gave 4 of 5 reported outcomes (3 of them inferred with DFT's help), but not the only one that was blocked, Au at bilayer silica. For K on graphene it gave a binding 46% (0.46 eV) stronger, and a height just over 7% lower, than those on graphite, against marks of 25% and 7%. It met our marks on 6 bond lengths in graphene's holes (1.2% off on average; 4 are EXAFS fits of N-doped carbon powders) and on adatoms' sites and magnetism (5 of 6 right, but not Co's site). The search can miss a lower path or minimum. A second one, with other random starts and twice the effort, moved 5 of 58 random cases' barriers by over 0.1 eV: one down by 0.4 eV (53%), and four up by 8 to 14%. Another learned potential led DFT to a barrier over 0.1 eV lower in 2 of 27 (by 4 to 5%), and to such a deeper minimum in 1 of 28 (by 7% of its binding). Cells about twice as large moved 10 barriers by 0.05 eV on average (1.5% of their mean, but 45% of the smallest), and their binding energies by up to 7%, though the cases that depend most on the k-mesh weren't among them. In 4 cases VASP, on the same structures, differed by up to 0.02 eV in the barrier (at most 8%) and up to 0.13 eV in the binding energy (29% of that one)."], "members": [{"member": "0%", "r²SCAN+rVV10": 1.75, "HSE06+rVV10": 1.6, "rev-vdW-DF2": 1.86, "RPBE": 1.09}, {"member": "2%", "r²SCAN+rVV10": 1.89, "HSE06+rVV10": 1.75, "rev-vdW-DF2": 1.97, "RPBE": 1.18}, {"member": "4%", "r²SCAN+rVV10": 2.07, "HSE06+rVV10": 1.93, "rev-vdW-DF2": 2.13, "RPBE": 1.34}, {"member": "6%", "r²SCAN+rVV10": 2.28, "HSE06+rVV10": 2.13, "rev-vdW-DF2": 2.32, "RPBE": 1.52}], "agreement": {"margin": 0.1, "all methods": {"on_each_member's_sign": {"agree": 4, "disagree": 0}, "on_each_pair's_order": {"agree": 5, "disagree": 0, "too_close_to_tell": 1}}, "HSE06+rVV10 against r²SCAN+rVV10": {"on_each_member's_sign": {"agree": 4, "disagree": 0}, "on_each_pair's_order": {"agree": 6, "disagree": 0}, "mean_difference": -0.145, "mean_absolute_difference_as_percent_of_the_mean_size": 7.3, "mean_absolute_difference_in_changes_between_members_as_percent_of_their_mean_size": 2.3}, "rev-vdW-DF2 against r²SCAN+rVV10": {"on_each_member's_sign": {"agree": 4, "disagree": 0}, "on_each_pair's_order": {"agree": 6, "disagree": 0}, "mean_difference": 0.0725, "mean_absolute_difference_as_percent_of_the_mean_size": 3.6, "mean_absolute_difference_in_changes_between_members_as_percent_of_their_mean_size": 13.0}, "RPBE against r²SCAN+rVV10": {"on_each_member's_sign": {"agree": 4, "disagree": 0}, "on_each_pair's_order": {"agree": 5, "disagree": 0, "too_close_to_tell": 1}, "mean_difference": -0.715, "mean_absolute_difference_as_percent_of_the_mean_size": 35.8, "mean_absolute_difference_in_changes_between_members_as_percent_of_their_mean_size": 18.1}}}]}